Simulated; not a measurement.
{"material": "amorphous SiO₂/largely crystalline HfO₂ with an oxide layer of 75% U and 25% Be", "family": "dipole layers between amorphous silica and largely crystalline hafnia", "design": {"dopant": "Be", "codopant": "U", "share": 75}, "added_cations_1e14_per_cm2": {"Be": 1.81, "U": 5.44}, "method": "Learned potentials made this structure. NEP89 quenched the two films, and PET-MAD relaxed them, and then, with every mass set to 25 u, melted the middle of the stack at 5000 K, held it at 3200 K for 4.5 ps, cooled it to 1400 K in 9 ps and then to 100 K, and relaxed it. r²SCAN at 500 eV (PAW, Γ point, dipole correction) then relaxed it for up to 12 steps, towards 0.12 eV/Å. Atoms tagged 0 stayed where the potentials put them, and those tagged 2 moved as one body. The undoped stacks' and crystalline oxides' values were calculated beforehand in the DFT code, with the same PAW files. A threshold shift is the vacuum step of a blank, which is the same stack with a layer of HfO₂, less this stack's.", "check_against_measurements": "This method missed its check: for six elements, differences between mean shifts were 0.32 V off, where 0.25 was allowed and predicting no change gives 0.44. That supports a large change's direction, and not its size. The other quantities are unchecked. No measured shift was compared for Be. No measured shift was compared for U.", "limits": "There is no silicon channel, gate metal or fixed charge, and the layer was put at the interface by hand. The potentials have no explicit long-range electrostatics. PET-MAD's energies favour large dipoles more than r²SCAN's do, so it probably exaggerates differences between layers. The slab's free faces can set its gap. The melt's height is fixed by an assumed volume for each oxide, which the added thickness mostly repeats.", "note": "This is one small glass. Its step scatters from glass to glass by 0.6 to 1.2 V, depending on the layer, so only the mean of many is a prediction. A state's shares are as the DFT code divides it among the atoms, and another division would give other shares.", "zero_of_the_shifts": "The blank only adds HfO₂ to HfO₂, which should shift nothing, yet its vacuum step lies 0.26 ± 0.05 V from that of the stack with no layer, for an unknown cause. So the zero of these shifts is unsure by about that much, and those from the blank were mostly more negative than the measured ones. This layer's mean shift is negative from the blank and positive from the stack with no layer, so the calculation doesn't show which way it moves a threshold.", "threshold_shift_of_all_cells_V": {"mean": -0.044, "standard_error": 0.062, "cells": 123, "mean_from_the_stack_with_no_layer": 0.228}, "r2SCAN": {"vacuum_step_hafnia_less_silica_eV": 0.35, "slab_gap_eV": 0.407, "highest_filled_state_shares": {"O": 0.95, "Si": 0.0, "Hf": 0.05, "Be": 0.0, "U": 0.0}, "lowest_empty_state_shares": {"O": 0.08, "Si": 0.0, "Hf": 0.0, "Be": 0.0, "U": 0.92}, "threshold_shift_V": -1.739, "largest_force_left_eV_per_angstrom": 0.098, "dopants": {"Be": {"effective_coordination_number": 2.88, "oxygen_bond_angstrom": 1.536, "share_of_its_oxygens_on_Si": 0.17, "share_of_its_oxygens_on_Hf": 0.5}, "U": {"effective_coordination_number": 4.37, "oxygen_bond_angstrom": 2.006, "share_of_its_oxygens_on_Si": 0.24, "share_of_its_oxygens_on_Hf": 0.52}}, "Si_O_Si_bridges": 43, "oxygens_on_one_Si": 10, "O_O_bonds": 0}, "structure_from_the_learned_potentials": {"cell_angstrom": [10.5, 10.5, 30.0], "elements": "O O O Si O O Si Si O O O O O O Si O O Si Si O O O Si O O Si Si Si Si O O O Si Si O O O O O O O O O Si O Si O O O O O O Si Si Si O Si O Si O Si O O Si O Si Si O O O O O O O Hf O O O Hf O O O Hf O O O O Hf Hf Hf O Hf Hf Hf O Hf Hf O Hf O Hf Hf O O O Hf Hf O O O O O Hf O O O Hf O O O Hf Hf O Hf O Hf Hf O O O O O O O O O Hf O O O O O O O O O O O Be O U U O O O O O O U U O O U O O O O O Be U O O", "tags": "0010101110110011100001100000111101010111100011001100110001111111000011002121222112111212221121211121112122122111121222122221211111122211222212121111111111111111111111111111", "positions_angstrom": [[1.993, 1.491, 8.964], [4.124, 2.274, 7.567], [10.172, 6.62, 11.932], [9.264, 4.665, 6.043], [8.591, 8.86, 10.022], [5.684, 2.677, 5.536], [4.656, 9.992, 9.642], [3.551, 4.291, 11.199], [8.032, 0.835, 10.393], [8.797, 4.752, 7.598], [4.954, 5.131, 11.291], [0.688, 5.695, 9.677], [2.145, 7.383, 8.027], [10.11, 0.345, 8.72], [6.41, 5.468, 10.638], [4.211, 10.315, 15.755], [3.434, 3.734, 9.696], [0.971, 0.713, 7.957], [4.201, 2.12, 5.961], [4.209, 0.537, 5.599], [8.827, 8.846, 6.053], [4.401, 0.967, 10.297], [8.69, 10.318, 9.299], [0.707, 1.694, 6.674], [6.186, 9.282, 6.032], [2.077, 8.446, 6.795], [9.853, 7.606, 6.362], [4.667, 9.713, 6.42], [4.472, 1.478, 11.854], [6.506, 6.978, 10.036], [7.717, 7.859, 12.133], [6.637, 4.52, 9.345], [0.854, 7.152, 8.992], [9.585, 2.93, 11.105], [7.365, 2.613, 7.667], [8.902, 3.294, 9.708], [4.688, 10.034, 8.009], [1.402, 10.186, 11.782], [9.49, 9.327, 15.039], [1.076, 8.136, 10.272], [5.611, 1.591, 17.301], [10.065, 7.369, 7.989], [2.804, 2.816, 5.388], [7.881, 3.848, 8.584], [6.016, 9.436, 10.398], [7.508, 1.119, 11.908], [1.689, 9.894, 7.399], [1.978, 3.761, 7.665], [10.274, 4.218, 11.76], [7.68, 5.342, 11.671], [3.549, 8.567, 6.119], [7.71, 10.076, 8.056], [8.614, 6.474, 12.433], [0.664, 5.465, 11.288], [2.926, 2.761, 8.534], [8.186, 3.61, 5.37], [1.425, 3.113, 6.28], [3.416, 9.103, 10.155], [7.181, 8.323, 10.633], [6.958, 0.182, 15.766], [2.193, 8.876, 11.188], [8.431, 2.48, 12.261], [6.038, 1.744, 12.08], [0.162, 10.184, 15.851], [9.304, 6.249, 5.626], [7.235, 2.443, 6.044], [7.643, 9.903, 6.445], [7.726, 0.898, 5.754], [0.236, 1.846, 11.098], [3.643, 2.88, 12.046], [0.268, 4.088, 5.71], [0.856, 7.983, 5.811], [8.338, 4.809, 24.578], [7.418, 7.709, 15.976], [1.794, 3.056, 24.202], [2.789, 8.227, 12.568], [8.336, 1.31, 24.573], [0.323, 10.057, 22.816], [9.709, 8.306, 23.103], [9.649, 6.763, 18.936], [5.581, 8.718, 14.023], [0.321, 3.058, 22.814], [8.188, 10.109, 20.457], [10.229, 3.261, 18.987], [1.469, 10.327, 14.781], [3.046, 10.064, 22.618], [6.691, 6.251, 19.22], [1.795, 10.057, 24.204], [1.795, 6.556, 24.197], [7.046, 6.556, 24.206], [1.802, 1.831, 17.571], [5.55, 1.366, 19.502], [4.461, 8.309, 23.1], [2.94, 10.037, 20.52], [3.089, 8.309, 24.57], [7.734, 1.928, 16.686], [0.394, 5.121, 18.422], [9.384, 9.915, 18.858], [7.042, 3.056, 24.202], [8.338, 1.755, 18.555], [8.413, 2.885, 20.374], [2.777, 6.469, 20.602], [0.646, 1.308, 24.63], [1.952, 4.697, 17.129], [3.089, 4.806, 24.568], [9.709, 1.307, 23.102], [10.496, 1.248, 18.533], [5.898, 8.311, 24.63], [5.571, 3.056, 22.812], [8.605, 6.435, 14.017], [4.217, 1.124, 20.982], [3.966, 6.58, 18.962], [0.365, 8.525, 18.972], [3.047, 6.558, 22.614], [9.502, 8.355, 20.955], [5.573, 6.559, 22.816], [4.456, 1.306, 23.102], [0.648, 4.81, 24.628], [6.662, 10.108, 18.935], [8.297, 10.057, 22.619], [7.044, 10.057, 24.202], [9.707, 4.807, 23.103], [8.339, 8.307, 24.576], [5.265, 4.772, 19.182], [0.648, 8.304, 24.629], [3.144, 6.384, 17.066], [8.325, 6.68, 20.462], [3.57, 2.772, 15.251], [8.309, 2.984, 15.008], [9.853, 0.999, 16.502], [9.486, 5.244, 16.636], [8.295, 6.557, 22.62], [0.323, 6.556, 22.808], [5.897, 4.807, 24.627], [4.19, 10.086, 18.952], [9.578, 1.266, 20.892], [4.46, 4.807, 23.098], [5.895, 1.306, 24.629], [3.042, 3.053, 22.615], [3.088, 1.309, 24.578], [6.485, 3.326, 19.756], [8.293, 3.061, 22.618], [8.984, 4.812, 20.888], [5.575, 10.058, 22.81], [1.514, 7.014, 18.001], [9.979, 1.211, 13.72], [4.269, 8.34, 20.934], [7.685, 10.409, 12.936], [8.965, 2.321, 13.849], [4.986, 8.047, 17.296], [7.552, 8.932, 14.536], [3.488, 9.188, 14.347], [0.745, 9.415, 17.134], [6.954, 8.338, 20.618], [4.352, 5.055, 20.938], [1.39, 5.239, 20.122], [7.017, 1.226, 20.873], [6.259, 5.242, 14.882], [7.821, 5.21, 15.755], [3.424, 2.869, 17.048], [1.409, 2.942, 13.744], [2.249, 5.179, 11.668], [5.534, 8.333, 19.074], [1.779, 8.236, 20.424], [3.759, 0.472, 12.911], [7.182, 3.836, 17.143], [3.064, 7.522, 15.362], [3.991, 2.949, 18.943], [5.531, 0.37, 16.356], [1.319, 1.349, 12.932], [1.277, 0.07, 19.602], [4.533, 4.835, 17.218]]}, "structure_after_r2SCAN": {"cell_angstrom": [10.5, 10.5, 30.0], "elements": "O O O Si O O Si Si O O O O O O Si O O Si Si O O O Si O O Si Si Si Si O O O Si Si O O O O O O O O O Si O Si O O O O O O Si Si Si O Si O Si O Si O O Si O Si Si O O O O O O O Hf O O O Hf O O O Hf O O O O Hf Hf Hf O Hf Hf Hf O Hf Hf O Hf O Hf Hf O O O Hf Hf O O O O O Hf O O O Hf O O O Hf Hf O Hf O Hf Hf O O O O O O O O O Hf O O O O O O O O O O O Be O U U O O O O O O U U O O U O O O O O Be U O O", "tags": "0010101110110011100001100000111101010111100011001100110001111111000011002121222112111212221121211121112122122111121222122221211111122211222212121111111111111111111111111111", "positions_angstrom": [[1.993, 1.491, 8.964], [4.124, 2.274, 7.567], [10.201, 6.657, 11.89], [9.264, 4.665, 6.043], [8.596, 8.815, 9.964], [5.684, 2.677, 5.536], [4.67, 9.992, 9.632], [3.56, 4.257, 11.212], [8.073, 0.807, 10.385], [8.797, 4.752, 7.598], [4.961, 5.097, 11.299], [0.728, 5.697, 9.674], [2.145, 7.383, 8.027], [10.11, 0.345, 8.72], [6.4, 5.463, 10.623], [4.292, 10.194, 15.668], [3.44, 3.718, 9.704], [0.971, 0.713, 7.957], [4.201, 2.12, 5.961], [4.209, 0.537, 5.599], [8.827, 8.846, 6.053], [4.446, 0.975, 10.273], [8.703, 10.292, 9.29], [0.707, 1.694, 6.674], [6.186, 9.282, 6.032], [2.077, 8.446, 6.795], [9.853, 7.606, 6.362], [4.667, 9.713, 6.42], [4.555, 1.454, 11.835], [6.467, 6.969, 10.01], [7.732, 7.852, 12.068], [6.631, 4.514, 9.332], [0.854, 7.152, 8.992], [9.634, 2.933, 11.083], [7.365, 2.613, 7.667], [8.909, 3.269, 9.696], [4.688, 10.034, 8.009], [1.529, 10.256, 11.736], [9.588, 9.195, 14.872], [1.067, 8.177, 10.241], [5.741, 1.471, 17.11], [10.065, 7.369, 7.989], [2.804, 2.816, 5.388], [7.881, 3.848, 8.584], [6.032, 9.436, 10.377], [7.565, 1.091, 11.903], [1.689, 9.894, 7.399], [1.978, 3.761, 7.665], [10.212, 4.278, 11.727], [7.687, 5.349, 11.628], [3.549, 8.567, 6.119], [7.71, 10.076, 8.056], [8.638, 6.478, 12.368], [0.678, 5.472, 11.286], [2.926, 2.761, 8.534], [8.186, 3.61, 5.37], [1.425, 3.113, 6.28], [3.434, 9.097, 10.117], [7.178, 8.305, 10.584], [7.063, 0.008, 15.634], [2.204, 8.903, 11.15], [8.52, 2.43, 12.248], [6.11, 1.768, 12.048], [0.254, 10.023, 15.731], [9.304, 6.249, 5.626], [7.235, 2.443, 6.044], [7.643, 9.903, 6.445], [7.726, 0.898, 5.754], [0.361, 1.933, 11.11], [3.658, 2.826, 12.045], [0.268, 4.088, 5.71], [0.856, 7.983, 5.811], [8.545, 4.618, 24.37], [7.495, 7.63, 15.932], [2.001, 2.865, 23.994], [2.797, 8.169, 12.488], [8.543, 1.118, 24.366], [0.529, 9.866, 22.609], [9.916, 8.115, 22.895], [9.829, 6.576, 18.749], [5.624, 8.572, 13.969], [0.527, 2.867, 22.607], [8.337, 9.913, 20.265], [10.312, 3.106, 18.788], [1.558, 10.229, 14.654], [3.252, 9.873, 22.411], [6.871, 6.077, 18.963], [2.002, 9.866, 23.996], [2.002, 6.364, 23.99], [7.252, 6.365, 23.998], [1.882, 1.693, 17.434], [5.734, 1.205, 19.331], [4.668, 8.118, 22.893], [3.113, 9.83, 20.334], [3.296, 8.118, 24.362], [7.855, 1.788, 16.578], [0.548, 4.933, 18.254], [9.546, 9.738, 18.672], [7.248, 2.865, 23.995], [8.434, 1.568, 18.409], [8.563, 2.727, 20.221], [2.952, 6.243, 20.418], [0.853, 1.116, 24.422], [2.099, 4.526, 16.937], [3.296, 4.615, 24.361], [9.915, 1.116, 22.895], [10.633, 1.077, 18.445], [6.104, 8.119, 24.423], [5.778, 2.864, 22.605], [8.63, 6.466, 13.953], [4.392, 0.918, 20.751], [4.151, 6.366, 18.771], [0.532, 8.337, 18.83], [3.254, 6.367, 22.407], [9.688, 8.168, 20.734], [5.78, 6.367, 22.608], [4.663, 1.115, 22.895], [0.855, 4.618, 24.42], [6.804, 9.922, 18.717], [8.503, 9.866, 22.412], [7.251, 9.866, 23.995], [9.914, 4.616, 22.895], [8.546, 8.116, 24.368], [5.445, 4.582, 18.956], [0.855, 8.113, 24.421], [3.312, 6.257, 16.889], [8.491, 6.498, 20.262], [3.408, 2.458, 15.051], [8.454, 2.9, 14.936], [9.962, 0.829, 16.38], [9.63, 5.115, 16.479], [8.502, 6.366, 22.412], [0.53, 6.365, 22.601], [6.104, 4.616, 24.42], [4.336, 9.836, 18.72], [9.766, 1.088, 20.642], [4.667, 4.616, 22.891], [6.102, 1.115, 24.421], [3.249, 2.861, 22.408], [3.294, 1.117, 24.37], [6.637, 3.149, 19.611], [8.5, 2.869, 22.411], [9.153, 4.642, 20.676], [5.782, 9.867, 22.602], [1.709, 6.848, 17.848], [10.094, 1.098, 13.645], [4.478, 8.143, 20.7], [7.725, 10.375, 12.91], [9.119, 2.252, 13.785], [5.025, 7.808, 17.066], [7.636, 8.8, 14.462], [3.571, 9.102, 14.242], [0.862, 9.179, 16.937], [7.136, 8.147, 20.392], [4.557, 4.867, 20.719], [1.586, 4.997, 19.92], [7.183, 1.029, 20.701], [6.417, 5.064, 14.754], [7.943, 5.093, 15.677], [3.505, 2.717, 16.865], [1.232, 3.055, 13.621], [2.251, 5.131, 11.674], [5.665, 8.144, 18.86], [1.975, 8.028, 20.252], [3.902, 0.391, 12.867], [7.3, 3.703, 17.059], [3.11, 7.435, 15.17], [4.157, 2.789, 18.734], [5.643, 0.231, 16.224], [1.422, 1.399, 12.957], [1.457, -0.14, 19.412], [4.655, 4.642, 16.973]]}, "run_times": ["melt and quench of 2 cells with the learned potential PET-MAD, 64 runs (172 atoms): 2,895 to 4,950 s each on 4 vCPUs (AMD EPYC, Intel Xeon).", "r²SCAN relaxation, 128 runs (172 atoms): 465 to 4,455 s each on 16 vCPUs (AMD EPYC, Intel Xeon).", "HSE06 single point, 4 runs (172 atoms): 569 to 924 s each on 16 vCPUs (AMD EPYC)."]}